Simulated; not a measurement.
{"formula": "La4Co2Cu", "space_group": "Cmcm", "property": "optical response and colour of a metal", "method": {"name": "r²SCAN", "program": "dft", "known_error": "In our tests on 21 metals, its reflectance near 633 nm missed the measured one by 4 percentage points in the median, but by 19 to 28 in copper, TiN and AuAl₂, and in an earlier test by 38 in VN."}, "notes": ["The spectrum is that of independent particles, without local fields or spin–orbit coupling. The free electrons' damping isn't calculated, but taken as 0.1 eV. The transitions between bands are smeared by 0.1 eV, and their lifetimes, which would smooth peaks and dips, are left out.", "A reflectance is a flat surface's at normal incidence, and the colour is that of its mirror reflection in daylight. They and ε are means over polarisations. The film is free-standing and has that mean ε, and the sunlight is AM1.5G. The sphere is far smaller than the wavelength, and a value for a range is a mean over photon energy.", "r²SCAN misplaces the f levels of La, so the transitions from or to them are unreliable.", "The lowest plasmon is taken as the first energy at which ε₁ rises through zero with an ε₂ under 2, or under 5 if that zero is sharp. The strongest peak of energy loss can lie far higher. Over 8 eV ε₁ often grazes zero, so the plasmon can be many eV wide, and another zero could have counted. Its energy hasn't been tested against measurement.", "The remaining notes are on the crystal's structure and ground state.", "r²SCAN puts the magnetic metals Cr, Fe and Co too low in energy beside many of their compounds, so one that has been made can seem unstable, most of all where that element is among its competing phases."], "values": {"unscreened_plasma_energy_of_free_electrons_eV": 2.56, "least_unscreened_plasma_energy_over_polarisations_eV": 2.27, "polarisation_of_plasmon_and_onset": "along a", "lowest_plasmon_eV": 10.03, "interband_onset_eV": null, "reflectance_percent": {"450 nm": 61, "550 nm": 61, "633 nm": 63, "650 nm": 63}, "permittivity_at_633_nm": {"ε1": -7.2, "ε2": 24}, "interband_ε2": {"0.5 eV": 96, "0.75 eV": 58, "1 eV": 38, "1.25 eV": 34, "1.5 eV": 33, "2 eV": 23, "3 eV": 12, "5 eV": 4.3}, "plasmonic_quality_−ε1/ε2_at_633_nm": 0.3, "colour_CIELAB": {"L*": 83, "a*": 1, "b*": 1, "C*": 2}, "sunlight_absorbed_by_an_opaque_piece_percent": 37, "daylight_through_a_10_nm_film_percent": 21, "width_of_hyperbolic_range_eV": 0.0, "absorption_of_a_small_sphere_in_water_um2_per_um3": {"400 to 700 nm": 16, "700 to 1350 nm": 4.2}, "mean_interband_ε2_from_800_to_2500_nm": 48}, "structure": {"cell": {"a": 4.178, "b": 13.081, "c": 13.457}, "sites": [["La", "4a", 0, 0, 0], ["La", "4c", 0, 0.4447, 0.25], ["La", "8f", 0, 0.272, 0.6099], ["Co", "8f", 0, 0.3735, 0.0661], ["Cu", "4c", 0, 0.119, 0.25]], "relaxed_in": "r²SCAN", "starting_structure": "a calculated one from the Alexandria database"}, "ground_state": {"method": "r²SCAN", "program": "dft", "energy_above_hull_meV_per_atom": 138, "magnetic_order": "none"}, "notes_on_the_results": {"notes": ["The free electrons' plasma energy is 2.56 eV (3.0 along a, 2.4 along b and 2.3 along c). The plasmon is given for light polarised along a, where the crystal conducts best. With the transitions between bands, the lowest plasmon lies at 10.03 eV, where that polarisation's ε₁ rises through zero and ε₂, with the free electrons' part, is 0.72.", "For light polarised along a, the ε₂ of the transitions between bands is already over 1 at 0.3 eV, the lowest energy that is looked at, so no onset is given. A clear window, in which it stays under 1 just above the plasmon, is looked for only where the plasmon lies under 5 eV.", "The absorption of a small sphere of it in water has no strong, clear peak between 0.5 and 5 eV, but rises to 124 μm² per μm³ by 5 eV. The sphere's plasmon needs ε₁ near −3.5 and a small ε₂.", "From 0.96 eV to 1.56 eV, ε₁ is negative for one polarisation and positive for another, and that is the widest of several such stretches. But to count as hyperbolic it has to be larger in size than ε₂ in both, and no such range is 0.05 eV wide. Within that stretch it comes nearest at 1.11 eV, where ε is −9.6 + 36i along a, −6.9 + 37i along b and 8.3 + 32i along c."]}, "run_times": {"this_property": ["r²SCAN single point with independent-particle optics (14 atoms, 192 k-points, 315 bands, k·p interpolation between the k-points): 12 min on 4 vCPUs (Intel Xeon)."]}}